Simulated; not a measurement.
{"property": "capture of carriers at a defect's level", "host": "α-quartz SiO₂", "formula": "SiO2", "space_group": "P3_221", "defect": "F on a site of O next to an interstitial F", "symbol": "F_O–F_i", "level": "(-1/-2)", "series": ["Capture at the levels of F_O–F_i in α-quartz SiO₂", "Capture at the (-1/-2) level of F_O in α-quartz SiO₂, alone and with a neighbouring defect", "Capture at the (-1/-2) level of F_i in α-quartz SiO₂, alone and with a neighbouring defect"], "method": "Every value is calculated by DFT, and not measured, in our plane-wave PAW DFT code. Each is under its method's name: the screened hybrid HSE06; DD-r²SCAN, which is r²SCAN with a share of 1/ε∞ = 0.417 of unscreened exact exchange; the middle-range hybrid HISS; or plain r²SCAN, whose gap is too narrow. The cell has 144 sites, on r²SCAN's lattice, with one mean-value k-point and smooth cutoffs centred on 510 eV (HSE06 and HISS) and 570 eV (DD-r²SCAN and r²SCAN). Each charge's start came from a search of many sites, shapes and spins in r²SCAN and HSE06, on an earlier build. HSE06 relaxed those starts. To find two states that a downhill path joins, one charge's structure is then given the other charge and relaxed. Each method relaxed both states at those spins, and followed each along the line through the minima, with closed shells kept unpolarised. Lower electronic states were searched for at both minima's structures, and not at the other points. The points take a looser SCF tolerance than the default, which moved a test's energy by under 0.2 meV. Where the carrier leaves its orbital on the defect, the difference of the two curves is extended as a straight line. Levels have Kumagai and Oba's correction (Phys. Rev. B 89, 195205), and count from that method's own band edges. The ions beyond the cell are added, as a second vibration that a point charge displaces, to the relaxation energies, Huang–Rhys factors, light, barriers and cross-sections. Cross-sections follow Alkauskas, Yan and Van de Walle (Phys. Rev. B 90, 075202), on each method's anharmonic curves. All take HSE06's electron–phonon coupling with the bands within 26 meV of the edge, uncorrected for the cell's charge, and a point charge's Sommerfeld factor at HSE06's harmonic mean mass. That analysis is by our own code. There is no spin–orbit coupling, dispersion term, vibrational entropy or narrowing of the gap by vibrations.", "lab_check": {"result": "This kind missed most of the marks that were set before it was compared with measurements. Only its levels passed. The figures are HSE06's, mostly for Si, Ge and GaN, and no gate oxide or silicon nitride was checked.", "levels": "Passed in HSE06 and DD-r²SCAN, and missed in the other two. 55 of 57 were found, and missed by 0.13 eV on average (10% of the gap), and by up to 0.67. DD-r²SCAN's missed by 0.13, HISS's by 0.18 and r²SCAN's by 0.28. Differences within a host missed by 0.14 eV, which is 90% of their mean size, though those over 0.2 eV had the right sign in 93% of pairs. The only three in oxides (Ga₂O₃ and ZnO) were all about 0.4 eV too shallow (34 to 71% of their depth). HSE06's gaps of GaN and AlN are 8% too narrow, and the other hybrids' 5 to 16% too wide. Oxides' gaps may be further off.", "relaxation_energies": "Missed. 20 were too large by 0.17 eV on average (53% of the measured mean), as an offset and not a factor, and the other hybrids' were larger still. In GaN about 0.07 eV of that comes from how the measured ones are defined. Changes within a host were good to 28%, and those over 0.1 eV had the right sign in 96% of pairs. Ten phonon energies were 37% too low, largely as they leave out the ions beyond the cell.", "light": "Missed. All 16 energies were too low, by 0.45 eV on average (17%; DD-r²SCAN's missed by 12% and HISS's by 11%) and by up to 1.3 in ZnO, though changes over 0.2 eV within a host all had the right sign. Ten widths in GaN were within 11% on average, but their order was unreliable.", "cross_sections": "Missed badly. 30 of 44 got a value. The 16 that release under three times their relaxation energy were off by a median factor of 10, and by up to 10⁵. The other 14 were off by a median factor of about 6,000, and by up to 10¹⁰ or more, nearly all too low, as were all 7 at attractive centres.", "barriers": "Missed. The cross-sections' own had a value for only 11, which missed by 0.02 eV on average, or as much as their size. Of the 16 classical barriers on the curves, 8 were under 0.1 eV, and the rest were 0.12 to 2.3 eV. So a high barrier or a small cross-section here doesn't show that the real capture is slow."}, "known_error": "A random sample, of 69 levels of 25 defects, was repeated in HSE06 in a cell about twice as large, at one k-point. In gaps over 2 eV the levels moved by 0.3% of the gap on average, the relaxation energies by 1.5% of their mean and the barriers by 5% of theirs. In narrower gaps those were 1.3%, 7% and 27%, the last mostly in a few cases. Cross-sections typically moved under twofold, but at worst by over 10⁵ (in Ge). By the later, fuller set of those repeats, about one in nine distances between the minima, and one in seven Huang–Rhys factors, moved by 10% or more. Searching 26 crossings in all coordinates changed their barriers by about 20% of their mean, and lowered 5 by over 0.1 eV. In a small cell, VASP's HSE06 repeated 172 sums of the two relaxation energies to 0.3% of their mean in the wider gaps, and to 0.5% in the narrower. In one more it ended in another electronic state, and was 55% higher. A barrier that rests on an extended curve is rough. Searching 61 defects again, with three times the random moves, found a lower state at 7 of their 183 stable charges (4%).", "definitions": "Q is the mass-weighted distance along the straight line from the higher charge's minimum (x = 0) to the lower's (x = 1). A charge's relaxation energy is its energy at the other's structure above its own minimum. Its phonon energy is from the cell's curvature along Q about that minimum, and its Huang–Rhys factor counts the phonons in its relaxation. A barrier on the curves is the least classical energy at which the two states meet, with the carrier at its band's edge. Tunnelling or a crossing off the line can make a real activation energy far lower, and a repulsive centre's field adds to it. Marcus's is (released − λ)²/4λ, for the mean relaxation energy λ, where the two are within twofold. A capture is inverted if it releases more than the final charge's relaxation energy. Light's energies are vertical ones, between the level and that band's edge. They're given where they lie in the gap and both charges keep the carrier on the defect, and don't show that it glows. A width is at half height, for a Gaussian. It takes one vibration along the line for all those in the cell, and so is narrower than they would give wherever soft and stiff ones both take part. A cross-section is for direct capture by many phonons alone, into one final structure, and is the coefficient over √(3kT/m), with the density-of-states mass. It leaves out capture through excited or hydrogen-like states, other vibrations, Auger capture and light, so a real one can be far larger. The carrier is taken to be in its band, though many oxides trap holes by themselves. A host's atom between the sites, with an empty site beside it, has sometimes just swung aside by about 1 Å, with its bonds whole. A small v is a vacancy.", "notes_with_values_in_HSE06_unless_they_name_another_method": ["Some of these results are doubtful; see the notes after them."], "band_gap_eV": {"HSE06": 7.82, "DD-r²SCAN": 10.58, "HISS": 8.97, "r²SCAN": 6.61}, "level_above_valence_band_eV": {"HSE06": 5.95, "DD-r²SCAN": 7.91, "HISS": 6.76, "r²SCAN": 5.15}, "distance_between_the_minima_u½Å": {"HSE06": 5.94, "DD-r²SCAN": 5.95, "HISS": 6.02, "r²SCAN": 5.84}, "longest_move_of_an_atom_Å": {"HSE06": 0.61, "DD-r²SCAN": 0.54, "HISS": 0.56, "r²SCAN": 0.6}, "part_of_each_relaxation_energy_from_ions_beyond_the_cell_eV": 0.33, "states": [{"charge": -1, "net_spin_μB": 1, "structure_in_HSE06": "One F lies between the sites, with 1 Si at 1.66 Å. One F lies between the sites, with 2 Si at 1.73 to 2.20 Å and 1 F at 2.25 Å. A 2-fold site of O is empty, 1.27 Å from the F and 1.62 Å from the F. Those two atoms are 2.25 Å apart.", "relaxation_energy_eV": {"HSE06": 2.26, "DD-r²SCAN": 2.48, "HISS": 2.45, "r²SCAN": 2.18}, "phonon_energy_meV": {"HSE06": 22, "DD-r²SCAN": 23, "HISS": 23, "r²SCAN": 22}, "Huang_Rhys_factor": {"HSE06": 89.0, "DD-r²SCAN": 96.0, "HISS": 97.0, "r²SCAN": 86.0}}, {"charge": -2, "net_spin_μB": 0, "structure_in_HSE06": "One F lies between the sites, with 1 Si at 1.70 Å. One F lies between the sites, with 1 Si at 1.72 Å. A 2-fold site of O is empty, 1.65 Å from the F and 2.12 Å from the F. Those two atoms are 2.44 Å apart. Of the host's other atoms, these have drawn together: Si–Si from 3.06 to 2.46 Å.", "relaxation_energy_eV": {"HSE06": 2.45, "DD-r²SCAN": 2.5, "HISS": 2.59, "r²SCAN": 2.32}, "phonon_energy_meV": {"HSE06": 28, "DD-r²SCAN": 29, "HISS": 29, "r²SCAN": 28}, "Huang_Rhys_factor": {"HSE06": 78.0, "DD-r²SCAN": 77.0, "HISS": 80.0, "r²SCAN": 73.0}}], "electron_capture": {"reaction": "F_O–F_i(-1) + e⁻ → F_O–F_i(-2)", "centre": "repulsive", "energy_released_eV": {"HSE06": 1.87, "DD-r²SCAN": 2.67, "HISS": 2.21, "r²SCAN": 1.46}, "barrier_on_the_curves_eV": {"HSE06": 0.04, "DD-r²SCAN": 0.0, "HISS": 0.02}, "Marcus's_barrier_eV": {"HSE06": 0.02, "DD-r²SCAN": 0.0, "HISS": 0.01, "r²SCAN": 0.07}, "emitted_light_eV": {"DD-r²SCAN": 0.17}, "absorbed_light_that_frees_the_carrier_eV": {"HSE06": 4.13, "DD-r²SCAN": 5.15, "HISS": 4.66, "r²SCAN": 3.64}, "doubts_on_the_cross_section": "A point charge overstates the repulsion of so heavy or weakly screened a carrier.", "direct_multiphonon_cross_section_at_300_K_cm²": {"HSE06": 1.2e-18, "DD-r²SCAN": 5.3e-18, "HISS": 3e-18, "r²SCAN": 1.2e-19}, "its_range_among_the_hybrids_in_decades": 0.6, "in_HSE06": {"coupling_eV_per_u½Å": 0.062, "coupling_taken_at": "F_O–F_i(-2)", "Sommerfeld_factor_at_300_K": 3.5e-05, "coefficient_at_300_K_cm³_per_s": 2e-11, "cross_section_cm²": {"150 K": 3.5e-20, "450 K": 5.9e-18}, "its_activation_energy_near_300_K_eV": 0.11}}, "hole_capture": {"reaction": "F_O–F_i(-2) + h⁺ → F_O–F_i(-1)", "centre": "attractive", "energy_released_eV": {"HSE06": 5.95, "DD-r²SCAN": 7.91, "HISS": 6.76, "r²SCAN": 5.15}, "barrier_rests_on_an_extended_curve_in": "DD-r²SCAN, HISS and r²SCAN", "barrier_on_the_curves_eV": {"HSE06": "not found, as too few points count", "DD-r²SCAN": "over 2.5", "HISS": "over 2.5"}, "Marcus's_barrier_eV": {"HSE06": 1.37, "DD-r²SCAN": "over 2.5", "HISS": 1.79, "r²SCAN": 0.94}, "emitted_light_eV": {"HSE06": 3.69, "DD-r²SCAN": 5.43, "HISS": 4.31, "r²SCAN": 2.97}, "its_width_at_0_K_eV": {"HSE06": 0.65, "DD-r²SCAN": 0.69, "HISS": 0.68, "r²SCAN": 0.64}, "absorbed_light_that_frees_the_carrier_eV": {"DD-r²SCAN": 10.41}, "doubts_on_the_cross_section": "An attractive centre often captures much faster through its hydrogen-like states.", "direct_multiphonon_cross_section_at_300_K_cm²": {"DD-r²SCAN": "under 1e-24", "HISS": "under 1e-24", "r²SCAN": "under 1e-24"}, "in_HSE06": {"coupling_eV_per_u½Å": 0.015, "coupling_taken_at": "F_O–F_i(-1)", "Sommerfeld_factor_at_300_K": 130.0}}, "agreement_between_methods": {"the_level_lies": {"in the gap's upper half": "HSE06, DD-r²SCAN, HISS and r²SCAN"}, "the_lower_barrier_on_the_curves_is": {"the electron's": "DD-r²SCAN, HISS and r²SCAN"}, "the_electron's_capture_is": {"not inverted": "HSE06, HISS and r²SCAN", "inverted": "DD-r²SCAN"}, "the_hole's_capture_is": {"inverted": "HSE06, DD-r²SCAN, HISS and r²SCAN"}, "range_of_λ_among_the_hybrids_as_percent_of_its_mean": 7}, "atoms_in_HSE06": {"orbital_that_takes_the_carrier": "By Löwdin's projections at x = 0.5 and one k-point, which can make like atoms differ, it has 53% on Si2 (mostly p), 11% on Si1 (mostly p), 7% on F2 (mostly p) and 7% on O5 (mostly p), and 1% on the half of the atoms that is furthest from the defect.", "bonds_and_near_distances_that_change_most_Å_from_-1_to_-2": ["Si2–Si1 2.982 → 2.456", "O3–Si1 1.641 → 1.749", "Si1–O2 1.690 → 1.760", "O1–Si1 1.696 → 1.754", "Si2–O4 1.644 → 1.693", "Si1–F1 1.657 → 1.700"], "columns": "atom | place at x = 0, in Å from the defect's middle | move to x = 1, in Å | moments at x = 0 and 1, in μB | Bader charges likewise", "nearest_atoms": ["F1 | -0.94 -0.38 0.40 | -0.35 0.13 -0.29 | 0.04 0.00 | -0.90 -0.90", "F2 | 0.63 0.59 -0.89 | -0.27 0.10 -0.53 | 0.10 0.00 | -0.89 -0.89", "Si1 | 0.10 -1.05 -0.70 | 0.07 0.26 0.12 | 0.08 0.00 | 3.35 3.22", "Si2 | 1.46 0.88 1.13 | -0.19 -0.15 -0.11 | 0.52 0.00 | 2.59 1.93", "O1 | -0.17 -2.56 0.03 | 0.18 0.27 0.29 | 0.01 0.00 | -1.66 -1.66", "O2 | 1.62 -1.55 -1.27 | 0.09 0.18 0.05 | 0.02 0.00 | -1.66 -1.66", "O3 | -0.79 -1.05 -2.07 | 0.08 -0.31 0.10 | 0.00 0.00 | -1.67 -1.65", "O4 | 0.39 2.01 1.66 | -0.04 -0.04 0.04 | 0.03 0.00 | -1.67 -1.68", "O5 | 2.26 0.38 2.49 | -0.11 -0.10 -0.11 | 0.10 0.00 | -1.68 -1.69"]}, "curves_in_HSE06": {"columns": "x | Q in u½Å | the cell's energy in eV above its own minimum, of F_O–F_i(-1) | of F_O–F_i(-2). Brackets mark a point that the curve leaves out, as one charge's electrons are changing their state there or before it, and a dash one that wasn't obtained.", "points": ["-1.03 | -6.12 | 2.558 | (5.781)", "-0.76 | -4.53 | 1.402 | (4.767)", "-0.51 | -3.06 | 0.618 | (3.870)", "-0.27 | -1.58 | 0.157 | 3.009", "0.00 | 0.00 | 0.000 | 2.114", "0.17 | 0.99 | 0.056 | 1.582", "0.33 | 1.98 | 0.217 | 1.092", "0.50 | 2.97 | 0.478 | 0.664", "0.67 | 3.96 | 0.842 | 0.319", "0.83 | 4.95 | 1.320 | 0.086", "1.00 | 5.94 | 1.927 | 0.000", "1.22 | 7.23 | 2.938 | 0.171", "1.40 | 8.31 | 4.006 | 0.625", "1.58 | 9.40 | (5.198) | 1.422", "1.77 | 10.50 | – | 2.624"]}, "host_crystal": {"primitive_cell_Å": ["4.9192 0.0000 0.0000", "-2.4596 4.2602 0.0000", "0.0000 0.0000 5.4160"], "supercell_matrix": [[-2, 1, 0], [-2, -3, 0], [2, 1, 2]], "nearest_image_Å": 13, "means_over_directions_in_r²SCAN": {"optical_permittivity": 2.4, "static_permittivity": 4.5, "mean_longitudinal_optical_phonon_meV": 124}, "masses_of_one_band_and_valley_in_HSE06": {"electron": {"density_of_states": 0.49, "harmonic_mean": 0.49}, "hole": {"density_of_states": 4.2, "harmonic_mean": 3.0}}}, "notes_on_the_results": {"notes_with_values_in_HSE06_unless_they_name_another_method": ["F_O–F_i(-1) is never the lowest charge (a negative U), by at least 1.12 eV: 0 and -2 are equal at 7.07 eV from the valence band's edge.", "In the search for starts this pair at -2 lay above its separated parts at every Fermi level, so there it isn't bound, and would last only while they can't move.", "In HSE06 an atom moves by over 0.6 Å, so one straight vibration describes the change only roughly.", "A level that involves a strongly relaxed state can depend on the cell. "]}, "run_times": ["HSE06 relaxation and search for lower electronic states in our DFT code, 3 runs (145 atoms): 21 to 27 s each on one H100.", "HSE06 in our DFT code: both charges' relaxations, the points of both curves, and the searches for lower electronic states (145 atoms): 129 s on one H100.", "HSE06 relaxation of the perfect supercell, and band edges in the primitive cell, in our DFT code (144 atoms): 15 s on one H200.", "HSE06 electron–phonon couplings with the band edges in our DFT code (145 atoms): 113 s on one H100.", "DD-r²SCAN in our DFT code: both charges' relaxations, the points of both curves, and the searches for lower electronic states (145 atoms): 254 s on one H100.", "DD-r²SCAN relaxation of the perfect supercell, and band edges in the primitive cell, in our DFT code (144 atoms): 16 s on one H200.", "HISS in our DFT code: both charges' relaxations, the points of both curves, and the searches for lower electronic states (145 atoms): 200 s on one H100.", "HISS relaxation of the perfect supercell, and band edges in the primitive cell, in our DFT code (144 atoms): 24 s on one H200.", "r²SCAN in our DFT code: both charges' relaxations, the points of both curves, and the searches for lower electronic states (145 atoms): 681 s on 32 vCPUs (AMD EPYC 9755).", "r²SCAN relaxation of the perfect supercell, and band edges in the primitive cell, in our DFT code (144 atoms): 10 s on 32 vCPUs (AMD EPYC)."]}